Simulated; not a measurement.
{"formula": "NaBa4Bi3O12", "space_group": "Im-3m", "property": "relaxed structure and formation energy", "method": {"name": "r²SCAN", "program": "dft", "known_error": "On oxides and halides in our tests, it missed measured formation enthalpies by 0.07 eV per atom and volumes by 1% on average. Its competing phases and elements may have used any of our builds. Put on one zero, their energies agreed within 0.13 meV per atom in nine of ten, but about one magnetic run in fifty ended in another state."}, "notes": ["The values with spin–orbit coupling rest on a further run, with no atom moved. All the others leave it out. In our tests on four compounds of Pb, formation energies lay 0.12 eV per atom below measured enthalpies on average without the coupling, and 0.03 below with it.", "The hull is built from a list of measured and predicted phases of these elements, in the same method. Most of those were relaxed by a learned potential and then loosely by DFT, which in a few left the potential's cell as it was.", "Without spin–orbit coupling, which lowers free atoms of Tl, Pb, Bi and Po, the cohesive energy is too high.", "A label such as O1 counts that element's sites, in the structure's order.", "The formation energy is relative to bcc Na, bcc Ba, rhombohedral Bi and O₂ molecules.", "Our list of phases has no other structure of this formula, so none was compared.", "The gap in r²SCAN is typically 20 to 30% too narrow, by our tests."], "caution": "Some of these results are doubtful; see the notes after them.", "values": {"formation_energy_eV_per_atom": -1.993, "energy_above_hull_meV_per_atom": 0, "cohesive_energy_eV_per_atom": 4.5, "band_gap_eV": 1.12, "density_g_per_cm3": 7.37, "volume_Å3_per_atom": 15.68, "magnetic_order": "none", "formation_energy_with_spin_orbit_eV_per_atom": -1.924, "band_gap_with_spin_orbit_eV": 1.15, "dimensions_of_bonding": 3, "is_polar": false, "nearest_neighbours_Å": {"Bi–O": 2.0, "Na–O": 2.28, "Ba–O": 3.03}, "neighbours": {"Na": "6 O at 2.28 Å [NaO₆ octahedron]", "Ba": "12 O at 3.03 Å [BaO₁₂ cuboctahedron]", "Bi": "6 O (2 at 2.00 and 4 at 2.14 Å) [BiO₆ octahedron]", "O1": "2 Bi at 2.14 Å (180° apart) and 4 Ba at 3.03 Å", "O2": "1 Bi at 2.00 Å, 1 Na at 2.28 Å and 4 Ba at 3.03 Å"}, "shortest_distances_of_other_pairs_Å": {"Na–Ba": 3.71, "Ba–Bi": 3.71}, "lowest_mixture_of_other_formulas": [{"formula": "Ba2Bi2O7", "space_group": "Imma", "share_of_atoms": 0.629, "formation_energy_eV_per_atom": -1.831, "structure_is_by_analogy": true}, {"formula": "NaBa3BiO6", "space_group": "R-3c", "share_of_atoms": 0.314, "formation_energy_eV_per_atom": -2.291, "structure_is_from": "the Materials Project"}, {"formula": "Na3BiO4", "space_group": "P2/c", "share_of_atoms": 0.057, "formation_energy_eV_per_atom": -1.527, "structure_is_from": "the Materials Project"}], "energy_above_that_mixture_meV_per_atom": -35}, "structure": {"cell": {"a": 8.559}, "sites": [["Na", "2a", 0, 0, 0], ["Ba", "8c", 0.25, 0.25, 0.25], ["Bi", "6b", 0, 0.5, 0.5], ["O", "12d", 0.25, 0, 0.5], ["O", "12e", 0.2663, 0, 0]], "relaxed_in": "r²SCAN", "before_relaxation": {"source": "a calculated one from the Materials Project", "space_group": "Im-3m", "cell": {"a": 8.699}, "sites": [["Na", "2a", 0, 0, 0], ["Ba", "8c", 0.25, 0.25, 0.25], ["Bi", "6b", 0, 0.5, 0.5], ["O", "12d", 0.25, 0, 0.5], ["O", "12e", 0.2651, 0, 0]]}}, "notes_on_the_results": {"notes": ["A learned potential took the relaxation's first steps, and DFT finished it. Its relaxation looked for no distortion of lower symmetry, except any that an order of spins or orbitals brings. A separate calculation of its harmonic phonons, in the same method, gave an imaginary mode. That may mean that the crystal would distort at 0 K. These values are for the structure as given.", "Through its 6 O, Na shares faces with 8 Ba, and corners with 6 Bi. Through its 12 O, Ba shares faces with 2 Na, 6 Ba and 6 Bi, and corners with 12 Ba. Through its 6 O, Bi shares faces with 8 Ba, and corners with 2 Na and 4 Bi (Bi–O–Bi 180°).", "The relaxed crystal is itself among the listed phases, one from the Materials Project, and the Materials Project or the COD lists a sample in its space group.", "No moments survive from a start with parallel spins.", "Whether the band gap is direct is left open, since the calculated cell is nearly 4 copies of a smaller one, whose bands it folds together."]}, "run_times": {"relaxation_and_ground_state": ["r²SCAN single point, 3 runs (20 atoms): from 7 s (3×3×3 k-mesh) to 13 s (3×3×3 k-mesh, spin-polarised) on 4 vCPUs (AMD EPYC), summing to 32 s.", "r²SCAN relaxation (20 atoms, 3×3×3 k-mesh, 3 steps): 11 s on 4 vCPUs (AMD EPYC).", "r²SCAN single point with band energies, 2 runs (20 atoms, 3×3×3 k-mesh): 9 s (bands at 4 k-points) and 14 s (bands at 20 k-points) on 4 vCPUs (AMD EPYC).", "r²SCAN+SOC single point with band energies (20 atoms, 3×3×3 k-mesh, bands at 6 k-points): 11 s on 16 vCPUs (AMD EPYC).", "Together these used 7.3 vCPU-minutes."]}}